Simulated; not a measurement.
{"film": "amorphous In–Ga–Zn oxide (In:Ga:Zn = 2:2:1)", "defect": "one added H", "method": "Plane-wave PAW DFT in VASP 6.6.1, with the potentials In_d, Ga_d_GW, Zn, O and H, at 450 eV, in a periodic amorphous cell of about 72 metal atoms, made self-consistent at the one k-point (¼, ¼, ¼). Each run begins with a rough one in PBEsol, which in a charged cell gives a BRMIX warning, as it starts from neutral atoms. Every run is a single point at a structure that r²SCAN relaxed in our DFT code, in a cell that a learned potential had quenched. A defect's structure is a minimum from a search about one site. It needn't be the lowest there, nor its charge the stable one. The cell has one defect for about 100 O, and a uniform background cancels any charge. Its O are matched to the perfect film's by the least movement, which also names any vacant site, and a distance from the defect is from the nearest of that site and its H. r²SCAN and LAK are meta-GGAs, and HSE06 is a screened hybrid. A quadrupole coupling, as NMR sees it, is C_Q = eQV_zz/h, where V_zz is the largest principal value in size of the electric field gradient at the nucleus, with the atoms at rest and no spin. η is that tensor's asymmetry, from 0 to 1, and near 1 the sign of C_Q means little. Q is 2.85783 for ²H, −25.58 for ¹⁷O, 772 for ¹¹⁵In, 107 for ⁷¹Ga and 122 for ⁶⁷Zn, in mb (Pyykkö, Mol. Phys. 116, 1328, 2018), the last good to 8%. The cores are frozen, so their polarisation is left out. The atoms described are any H, any hydroxyl's O, the nearest metal to any H on metal and, where electrons are trapped, the nearby metal or pair of metals whose spheres gain most s electrons in r²SCAN. Beside an H, those must also match the metals that hold the electrons in our DFT code. If that leaves no O or no metal, the most changed one is added, which is that within 4 Å whose 1s level the defect moves most, up or down. In, Ga and Zn count as bonded to O within 2.65, 2.35 and 2.5 Å, and to H within 2.45, 2.2 and 2.25, and H to O within 1.3.", "film's_making": "The film is modelled by 8 cubic, periodic and stoichiometric cells of 168 atoms, with no surface and no hydrogen of their own. A learned potential cooled each from a melt, at 10 K/ps from 1,900 to 700 K, at no pressure. r²SCAN relaxed the cells to zero pressure, though a cube keeps a shear stress of about 1 GPa, and aged them: it put a vacancy (neutral, and +2) or a proton at each O, or a hydride beside each metal atom, relaxed, undid that and relaxed again, and kept any form that was over 0.04 eV lower with no O–O or metal–metal bond. A wider search can still find lower ones. A sputtered or ALD film isn't made so, and its structure may differ.", "known_errors": "Against PySCF's r²SCAN with all electrons in 11 small molecules, the gradients at In, Ga and Zn were on average 10 to 12% too small with the usual potentials, and 2 to 4% with semicore ones, which free the next s and p shells. With either they were about 4% too small at O, and 3% too large at H. In four cells of amorphous InGaZnO₄, semicore potentials raised In's by 10%, Ga's by 9% and Zn's by 4%. No value here is corrected for that. In five defects' cells with the usual potentials, a cutoff of 600 eV or four k-points moved an element's in r²SCAN by under 1% on average. No larger cell was tried, and no second code has repeated a film.", "lab_check": "Against seven measured couplings of Zn, Ga and O in crystalline oxides and hydroxides, r²SCAN's median miss was 20%, which misses our bar of 15%, LAK's 20% and HSE06's 18%. r²SCAN's were 20 to 26% too small at three Ga, 43% at the one Zn, and up to 17% too large at three O. With semicore potentials, which we tried afterwards, its median miss was 18%. We found none at In or H, or in a film.", "series": "Quadrupole couplings: added H atoms in amorphous In–Ga–Zn oxide (In:Ga:Zn = 2:2:1)", "cell": {"name": "cell 8, site 84", "atoms_with_no_defect": "In28 Ga28 Zn14 O98", "side_Å": 12.98, "film's_density_g/cm³": 5.88}, "charge": "−1", "hydrogen_is": "H on metal", "atoms_within_4_Å_of_the_defect_or_described_below,_by_their_numbers_in_this_cell,_xyz_in_Å": "H 168: 0.00 0.00 0.00; In 13: -1.57 -0.67 -0.39; O 135: 1.54 1.73 0.96; Ga 42: 0.66 0.95 2.43; O 154: 0.16 -0.83 2.57; O 106: -1.39 -0.03 -2.42; O 89: -1.25 2.62 0.02; In 26: 0.66 2.76 -0.68; O 95: 1.59 -1.17 -2.18; O 133: -2.69 -0.10 1.33; O 152: -1.25 -2.73 0.06; Ga 29: 1.52 -2.02 2.16; O 144: 1.74 1.76 -2.29; O 99: 2.15 -2.56 0.49; O 79: -0.69 2.01 3.04; In 4: -2.01 -1.34 2.82; Ga 31: 2.73 0.25 -2.50; Ga 47: 2.23 -2.67 -1.35; In 15: 0.02 -1.27 -3.53; O 117: -3.52 -1.29 -1.27; Ga 38: -1.24 1.43 -3.52", "about_this_form": ["This form came from a search for H on metal, which usually isn't the lowest at this charge: in r²SCAN a hydroxyl beside a metal–metal bond is often lower.", "The film doesn't go back once this defect is undone, so its changes include a lasting rearrangement."], "nuclei": [{"nucleus": "²H of atom 168", "is": "an H on metal", "neighbours_(and_how_many_O_each_metal_has)": "In at 1.75 Å (4 O); nearest O at 2.50 and 2.70 Å", "C_Q_MHz": {"r²SCAN": 0.055, "LAK": 0.058, "HSE06": 0.056}, "η": {"r²SCAN": 0.05, "LAK": 0.06, "HSE06": 0.05}}, {"nucleus": "¹⁷O of atom 89", "is": "the most changed O within 4 Å", "neighbours_(and_how_many_O_each_metal_has)": "Zn at 1.93 Å (4 O), Zn at 1.96 Å (4 O), In at 2.05 Å (6 O)", "from_the_defect_Å": 2.9, "in_the_perfect_film": "Zn at 1.94 Å (4 O), Zn at 1.97 Å (5 O), In at 2.04 Å (6 O)", "moved_from_there_Å": 0.11, "in_the_perfect_film_in_r²SCAN": {"C_Q_MHz": 4.72, "η": 0.58}, "C_Q_MHz": {"r²SCAN": 4.5, "LAK": 4.22, "HSE06": 4.64}, "η": {"r²SCAN": 0.43, "LAK": 0.4, "HSE06": 0.48}}, {"nucleus": "¹¹⁵In of atom 13", "is": "the nearest metal to an H on metal", "neighbours": "O at 2.13, 2.13, 2.14 and 2.22 Å; H at 1.75 Å; nearest metal In at 3.31 Å", "from_the_defect_Å": 1.75, "in_the_perfect_film": "O at 2.05, 2.07, 2.13, 2.14 and 2.25 Å; nearest metal In at 3.16 Å", "moved_from_there_Å": 0.45, "in_the_perfect_film_in_r²SCAN": {"C_Q_MHz": 215, "η": 0.93}, "C_Q_MHz": {"r²SCAN": -300, "LAK": -296, "HSE06": -316}, "η": {"r²SCAN": 0.69, "LAK": 0.69, "HSE06": 0.68}}], "other_atoms_within_4_Å": {"columns": "the atom (and its neighbours), its distance from the defect in Å, C_Q in MHz in the perfect film in r²SCAN, the same here in r²SCAN, LAK and HSE06, and η here in r²SCAN", "rows": ["O 135 (InGa2) 2.51 4.86 5.12 4.71 5.38 0.04", "Ga 42 (4 O) 2.69 14.2 16.1 16.1 16.6 0.34", "O 154 (InGa2) 2.70 5.48 6.03 5.62 6.26 0.14", "O 106 (In2Ga) 2.80 4.78 4.36 4.07 4.58 0.44", "In 26 (6 O) 2.92 -291 -282 -279 -300 0.50", "O 95 (InGa2) 2.94 5.49 5.61 5.21 5.83 0.23", "O 133 (In3) 3.00 5.04 5.76 5.34 6.07 0.79", "O 152 (In3) 3.00 4.05 3.79 3.52 3.98 0.58", "Ga 29 (4 O) 3.33 13.6 13.4 13.4 14.0 0.41", "O 144 (In2Ga) 3.38 6.40 6.34 5.99 6.56 0.59", "O 99 (InGa2) 3.38 -4.73 -4.95 -4.65 -5.11 0.66", "O 79 (Ga2Zn) 3.71 5.58 5.50 5.06 5.71 0.58", "In 4 (5 O) 3.71 -339 -312 -310 -332 0.29", "Ga 31 (4 O) 3.71 -16.7 -17.6 -17.7 -18.4 0.52", "Ga 47 (4 O) 3.73 10.4 9.1 9.1 9.3 0.51", "In 15 (5 O) 3.75 148 141 139 150 0.86", "O 117 (In2Ga) 3.96 4.22 5.35 4.91 5.63 0.62", "Ga 38 (4 O) 3.99 10.1 16.0 16.0 16.7 0.60"]}, "run_times": ["r²SCAN ground state, with core levels and field gradients, in VASP, 2 runs (168 to 169 atoms): 729 to 929 s each on 16 vCPUs (AMD EPYC, Intel Xeon).", "LAK ground state, with core levels and field gradients, in VASP (169 atoms): 706 s on 16 vCPUs (Intel Xeon).", "HSE06 ground state, with core levels and field gradients, in VASP (169 atoms): 2,777 s on 16 vCPUs (Intel Xeon)."]}